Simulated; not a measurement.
{"material": "amorphous Al₄₂Ba₃₄B₂₄ oxynitride with 11% N", "nominal_atomic_percent": {"Al": 18.58, "B": 10.62, "Ba": 15.04, "N": 6.13, "O": 49.63}, "how_its_cells_were_made": "The learned potential PET-MAD-S 1.6 cooled 6 melts of about 100 atoms (starting temperature 3700 to 4400 K) at 100 to 120 K/ps, with its pressure corrected to DFT's, to 45% of their starting temperature, and then to 300 K in a few ps. VASP, in r²SCAN+rVV10 without spin, then relaxed each glass's atoms and volume at 0 K. Springs kept the hot anions from pairing. So fast a quench leaves more disorder than a real glass has, and the composition may really crystallise or unmix.", "caution": "Some of these results are doubtful; see the notes after them.", "cells": 6, "density": {"method": "The volume that VASP's r²SCAN+rVV10 gave after the learned potential's quench.", "known_error": "It was 4% from the measured density (root mean square) in 45 oxide glasses and dense films.", "g_per_cm3": 3.95}, "thermal_conductivity": {"method": "Calculated by the harmonic theory of Allen and Feldman, in r²SCAN+rVV10 without spin, by our plane-wave PAW DFT code. That relaxed each cell's atoms again at its volume, to 0.003 eV/Å, and found its force constants by perturbation theory, at 500 eV and Γ. They were interpolated to 4×4×4 wavevectors, with the long-ranged forces of the Born charges. A mode's diffusivity sums its couplings to the others by the heat flux, and we gave that sum's delta function a Gaussian's standard deviation of 1.2 meV, which is four spacings of the lower half of the modes. The modes have Bose–Einstein statistics, and the structure is frozen at every temperature. Anharmonicity, the long free paths of sound waves, any electrons' heat and a film's interfaces are left out.", "known_error": "It usually reads low, and it failed its check on films. For about 55 bulk oxide glasses at room temperature, it gave a median 0.8 of the measured value, and 0.65 to 1.1 for eight in ten. About a quarter of those were measured as diffusivities, which we multiplied by our own heat capacities. For 19 oxide and nitride films the median was 0.8 too, but that range was 0.5 to 1.6, and it predicted the changes between one laboratory's films no better than assuming none. In–Zn and In–Ga–Zn oxides read 0.45 to 0.75, and no oxide of Hf or Zr could be checked. Other temperatures are nearly unchecked, and the cold values can be much lower still, as Si₃N₄'s was at 100 K.", "numerical_tests": "In tests on three to fourteen oxide cells each, other k-points, a higher cutoff or HSE06 moved the value at 300 K by under 2%. Twice the atoms moved Al₂O₃'s by 2%, and SiO₂'s by −1 ± 8%. VASP's force constants, with our own sum, agreed within 3% in two cells.", "cautions": ["Some of these results are doubtful; see the notes after them."], "at_300_k_w_per_m_k": 0.524, "its_standard_error_over_the_cells": 0.01, "by_cell_at_300_k_w_per_m_k": {"1": 0.56, "2": 0.486, "3": 0.493, "4": 0.537, "5": 0.523, "6": 0.547}, "thermal_diffusivity_at_300_k_mm2_per_s": 0.28, "by_temperature_w_per_m_k": {"100 K": 0.305, "150 K": 0.395, "200 K": 0.454, "250 K": 0.495, "300 K": 0.524, "400 K": 0.562, "500 K": 0.584, "600 K": 0.598}, "notes_on_the_results": {"cautions": ["In cell 3, some interpolated modes away from Γ are imaginary, and are left out."]}}, "minimum_thermal_conductivity": {"method": "Cahill and Pohl's formula, for comparison, with the speeds of sound from Voigt's averages of VASP's r²SCAN+rVV10 elastic constants. For those a learned potential proposed how the ions follow a strain.", "known_error": "For about 75 oxides and nitrides, the value at 300 K was a median 1.0 times the measured one, and 0.7 to 1.6 for eight in ten. Such cells' Young's moduli average about a fifth under the measured ones, so the speeds are probably a tenth low.", "longitudinal_and_transverse_speeds_km_per_s": [4.54, 2.43], "at_300_k_w_per_m_k": 0.79, "at_high_temperature_w_per_m_k": 0.86}, "thermodynamics": {"method": "Our harmonic sums over the same r²SCAN+rVV10 modes of our DFT code, at constant volume.", "known_error": "They weren't checked against measurements. They leave out anharmonicity, expansion, the glass transition and the configurational entropy.", "heat_capacity_j_per_g_k": {"100 K": 0.219, "150 K": 0.304, "200 K": 0.373, "250 K": 0.429, "300 K": 0.474, "400 K": 0.539, "500 K": 0.582, "600 K": 0.611}, "vibrational_entropy_at_300_k_j_per_k_and_mole_of_atoms": 19.6, "zero_point_energy_mev_per_atom": 85.6}, "vibrations": {"method": "Our sums over the same harmonic r²SCAN+rVV10 modes and Allen–Feldman diffusivities of our DFT code, with the cells pooled. A participation ratio is 1 where all atoms share a mode's energy equally.", "known_error": "They weren't checked against measurements. In four cells of various glasses, VASP's wavenumbers agreed within about 5 cm⁻¹ (root mean square). So small a cell describes the lowest band poorly, and overstates a localised mode's participation ratio.", "columns": ["per cent of the modes", "their mean diffusivity in mm²/s", "per cent of the conductivity at 300 K", "their mean participation ratio at Γ", "per cent of the infrared intensity at Γ, by the Born charges of every cell"], "by_wavenumber_per_cm": {"0 to 100": [13.4, 0.418, 29.3, 0.15, 1.8], "100 to 200": [16.1, 0.315, 25.6, 0.35, 5.7], "200 to 300": [13.5, 0.317, 20.1, 0.37, 4.8], "300 to 400": [10.0, 0.287, 12.1, 0.33, 6.3], "400 to 500": [7.2, 0.18, 4.8, 0.28, 4.3], "500 to 600": [7.3, 0.128, 2.8, 0.22, 5.1], "600 to 700": [8.0, 0.123, 2.5, 0.21, 10.2], "700 to 800": [8.6, 0.1, 1.7, 0.14, 14.3], "800 to 900": [4.6, 0.107, 0.8, 0.09, 9.4], "900 to 1000": [3.6, 0.045, 0.2, 0.06, 5.1], "1000 to 1100": [1.1, 0.019, 0.0, 0.03, 2.5], "1100 to 1200": [1.6, 0.061, 0.1, 0.04, 6.0], "1200 to 1300": [2.1, 0.067, 0.1, 0.04, 9.5], "1300 to 1400": [1.7, 0.097, 0.1, 0.04, 8.8], "1400 to 1500": [0.7, 0.057, 0.0, 0.03, 2.8], "1500 to 1600": [0.1, 0.021, 0.0, 0.02, 0.3], "1700 to 1800": [0.1, 0.03, 0.0, 0.02, 0.9], "1800 to 1900": [0.2, 0.016, 0.0, 0.02, 1.6], "1900 to 2000": [0.1, 0.017, 0.0, 0.02, 0.8]}}, "dielectric_response": {"method": "Perturbation theory in r²SCAN+rVV10 by our DFT code, on a shifted 2×2×2 mesh, with the ions' part from the harmonic modes at Γ. One soft mode can dominate that part in a cell, so these are medians over every cell.", "known_error": "These weren't themselves checked against measurements. In 356 oxide cells both constants were a median 2% above those of a method in VASP, whose static constant erred by about 25% against measured oxides. That one was 1.6 to 1.8 times too high for five of nine films with much La or Zr, and only 0.4 to 0.6 of the four highest measured constants, those of Nb₂O₅, SrTa₂O₆, LaLuO₃ and a bismuth borate.", "electronic_dielectric_constant": 2.98, "static_dielectric_constant": 10.4, "mean_born_charges_e": {"Al": 2.52, "B": 1.9, "Ba": 2.63, "N": -2.1, "O": -1.89}}, "notes_on_the_results": {"caution": ["In these cells, as last relaxed in r²SCAN+rVV10 by our DFT code, boron has only two neighbours within 2 Å at 8 of 63 sites. The learned potential's fast quench often leaves such atoms, which a real glass needn't have. In r²SCAN+rVV10, cells with them typically have a harmonic mode at 1,800 to 2,100 cm⁻¹, which cells without them lack."]}, "run_times": ["r²SCAN+rVV10 relaxation, perturbation theory with a field and Allen–Feldman sums in our DFT code, 6 runs (97 to 102 atoms): 444 to 477 s each on 16 vCPUs (AMD EPYC)."]}